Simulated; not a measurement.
{"formula": "Co2GeS4", "space_group": "Fd-3m", "property": "lattice thermal conductivity", "of": {"temperature_K": 600}, "method": {"name": "the phonons' Boltzmann equation with three-phonon, four-phonon and isotope scattering but none by electrons or spins, and wave-like tunnelling between branches, on forces from r²SCAN", "program": "The DFT code, phono3py 4.13 and FourPhonon 1.3, with our own scripts for the force constants", "known_error": "In our test on six metals, against the lattice's part in published calculations that have the electrons' scattering, three came within 15% and three were about 2 to 4 times too high, and four carbides and nitrides that we checked for their high values were 4 to 9 times too high."}, "notes": ["The crystal is taken as perfectly ordered, and any mixing of its elements on one kind of site, as in a solid solution, would usually lower the conductivity, and greatly if their masses differ widely.", "The conductivity is a mean over directions, for the perfect lattice as it is at 0 K, whether or not that survives to this temperature.", "The force constants were fitted to the forces in 42 randomly displaced supercells, without the long-range forces of Born charges, which need a gap.", "The forces are those of the ferromagnetic state that was calculated, at 0 K. Heat that the spins carry is left out, and so is their scattering of phonons. That scattering would lower the lattice's part, above all where the spins are disordered.", "In r²SCAN the crystal has no gap, or one of under 0.1 eV. Heat that electrons carry, which is most of a good metal's, is left out, and so is their scattering of phonons. In our test, InAs, InSb and black phosphorus, whose calculated gaps are under 0.1 eV, came within 13% of their measured conductivities. Cu, TiC and θ-TaN came within 15% of the lattice's part in published calculations that have that scattering, but W was 4 times as high. Al was about 2 to 3.5 times as high as published even without it. TiN, HfN, TaC and NbC, which were checked for their high values, were 4 to 9 times as high as published lattice parts.", "The strongest bonds set the cubic forces' share, which says little of a loosely held atom.", "The carriers' medians are weighted by the heat that each mode carries, and that of the free path needn't be the product of the other two. These medians follow whichever modes still carry the heat, so more scattering can raise them.", "Branches are counted from the lowest at each wavevector.", "The phonons' mesh has 729 wavevectors, and a listed mode's share of the heat is that of all its equivalent wavevectors together. The modes nearest Γ also stand for the longer waves that the mesh misses, so their shares, and those of the lowest frequencies, depend on the mesh.", "Tunnelling between branches is in the conductivity, and is left out of the shares of the heat and of the medians.", "The heat capacity and the diffusivity too are the vibrations' alone.", "The supercells' electrons are smeared by 0.2 eV, which weakens any anomaly that comes from the Fermi surface.", "Wavevectors q are in the reciprocal axes of the conventional cell.", "The remaining notes are on the crystal's structure and ground state.", "Without a U, r²SCAN can turn an insulating sulfide or selenide with moments into a metal, as r²SCAN did GaV₄S₈ in our tests, though most such metals had no gap in HSE06 either.", "r²SCAN can give a metal moments that are too large, or that the real one lacks, and can choose the wrong order."], "values": {"conductivity_W_per_m_K": 2.5, "isotopically_pure_conductivity_W_per_m_K": 2.5, "conductivity_in_100_nm_grains_W_per_m_K": 2.2, "frequency_below_which_heat_is_carried_in_100_nm_grains_cm-1": {"50%": 86, "90%": 199}, "percent_of_heat_by_the_lowest_three_branches_in_100_nm_grains": 56, "lattice_thermal_diffusivity_mm2_per_s": 1.0, "isochoric_heat_capacity_MJ_per_m3_K": 2.46, "heat_carriers": {"median_free_path_nm": 5.8, "median_speed_km_per_s": 2.7, "median_lifetime_ps": 2.2, "percent_of_heat_capacity_that_carries_half_the_heat": 1.9}, "frequency_below_which_heat_is_carried_cm-1": {"50%": 71, "90%": 191}, "percent_of_heat_by_frequency_cm-1": {"0 to 25": 10, "25 to 50": 25, "50 to 75": 18, "75 to 100": 10, "100 to 125": 9, "125 to 150": 7, "150 to 175": 9, "175 to 200": 4, "200 to 225": 3, "225 to 250": 2, "over 250": 4}, "percent_of_heat_by_branch": {"1": 20, "2": 23, "3": 20, "4": 3, "5": 4, "6": 3, "7 to 42": 28}, "modes_that_carry_the_most_heat": [{"branch": 3, "at": "q = (1/9, 1/9, 1/9)", "equivalent_wavevectors": 8, "frequency_cm-1": 40, "speed_km_per_s": 5.9, "lifetime_ps": 9.3, "percent_of_heat": 5.8}, {"branch": 3, "at": "q = (2/9, 0, 0)", "equivalent_wavevectors": 6, "frequency_cm-1": 41, "speed_km_per_s": 5.2, "lifetime_ps": 12, "percent_of_heat": 4.2}, {"branch": 2, "at": "q = (1/9, 1/9, 1/9)", "equivalent_wavevectors": 8, "frequency_cm-1": 18, "speed_km_per_s": 2.7, "lifetime_ps": 32, "percent_of_heat": 4.0}, {"branch": 1, "at": "q = (1/9, 1/9, 1/9)", "equivalent_wavevectors": 8, "frequency_cm-1": 18, "speed_km_per_s": 2.7, "lifetime_ps": 32, "percent_of_heat": 4.0}, {"branch": 3, "at": "q = (1/3, 1/9, 1/9)", "equivalent_wavevectors": 24, "frequency_cm-1": 70, "speed_km_per_s": 5.2, "lifetime_ps": 3.1, "percent_of_heat": 3.1}, {"branch": 1, "at": "q = (1/3, 1/9, 1/9)", "equivalent_wavevectors": 24, "frequency_cm-1": 36, "speed_km_per_s": 3.2, "lifetime_ps": 6.8, "percent_of_heat": 2.6}, {"branch": 2, "at": "q = (1/3, 1/9, 1/9)", "equivalent_wavevectors": 24, "frequency_cm-1": 39, "speed_km_per_s": 3.0, "lifetime_ps": 6.2, "percent_of_heat": 2.1}, {"branch": 3, "at": "q = (2/9, 2/9, 0)", "equivalent_wavevectors": 12, "frequency_cm-1": 62, "speed_km_per_s": 5.3, "lifetime_ps": 3.5, "percent_of_heat": 2.0}], "heat_capacity_weighted_anharmonic_linewidth_percent_of_frequency": 4.0, "cubic_forces_at_classical_thermal_displacements_percent_of_harmonic": 29, "four_phonon_percent_of_heat_carrying_phonons_scattering": 7, "tunnelling_percent_of_conductivity": 19}, "structure": {"origin_choice": 2, "cell": {"a": 9.719}, "sites": [["Co", "16c", 0, 0, 0], ["Ge", "8b", 0.375, 0.375, 0.375], ["S", "32e", 0.2366, 0.2366, 0.2366]], "relaxed_in": "r²SCAN", "starting_structure": "a calculated one from the Open Quantum Materials Database"}, "ground_state": {"method": "r²SCAN", "program": "dft", "energy_above_hull_meV_per_atom": 93, "magnetic_order": "ferromagnetic"}, "notes_on_the_results": {"notes": ["The conductivity would be 7% higher without four-phonon scattering, and 1% lower in the relaxation-time approximation.", "Our own correction for the longest sound waves, which phono3py's mesh samples poorly, gives 9% of the conductivity.", "The grains' walls are taken to scatter every phonon. The conductivity in grains includes 0.47 W/(m K) of tunnelling, which was calculated again with the walls' scattering added to the modes' widths.", "Tunnelling isn't calculated again for the mean values without four-phonon scattering and with one isotope of each element, but is held at 0.47 W/(m K).", "By the fitted force constants, the lowest optical mode at Γ is 91 cm⁻¹, with 59% of its kinetic energy on Ge and 41% on S; and the lowest mode of the waves that double the cell, at L, is 65 cm⁻¹, moving the atoms mostly across the wavevector, with 45% of its kinetic energy on S, 37% on Co and 18% on Ge. A mode can be low because its atoms are heavy, so these shares needn't show which atom is held most loosely.", "A separate calculation of its harmonic spectrum, by frozen waves, found no imaginary mode at its own wavevectors."]}, "run_times": {"this_property": ["Drawing of randomly displaced supercells: 1 s on 4 vCPUs (AMD EPYC).", "r²SCAN single point, 48 runs (spin-polarised): from 33 s (42 atoms, 32 k-points) to 4.5 min (70 atoms, 50 k-points) on 16 vCPUs, summing to 58 min.", "phono3py and FourPhonon, phonon Boltzmann transport with three-phonon scattering and randomly sampled four-phonon processes, after a fit of force constants to given forces (14 atoms, 729 three-phonon q-points): 84 s on 16 vCPUs (Intel Xeon).", "Together these used 16 vCPU-hours."]}}